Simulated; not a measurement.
{"formula": "Rb2NbCl6", "space_group": "Fm-3m", "property": "band gap and magnetic moments under pressure", "method": {"name": "r²SCAN+rVV10, from cells of slightly less and more volume with the shape and atoms relaxed, at 0 K", "program": "dft", "known_error": "In our tests of r²SCAN on nine mostly stiff crystals without moments, the gap's dE/d ln V was on average 1.0 eV from the measured one and its dE/dP 7 meV per GPa, though a soft crystal's error per GPa can be many times that, and those tests say nothing of a magnet's slopes."}, "notes": ["The remaining notes are on the crystal's structure and ground state.", "Without a U, the gap in r²SCAN+rVV10 of a compound with moments on an open d shell can be several times too narrow.", "r²SCAN+rVV10 can choose the wrong magnetic order, or give one to a crystal that really has none."], "caution": "Some of these results are doubtful; see the notes after them.", "values": {"gap_slope_with_pressure_meV_per_GPa": -56.0, "gap_slope_with_log_volume_eV": 1.03, "least_direct_gap_slope_with_log_volume_eV": 0.32, "log_moment_slope_with_log_volume": 0.04, "hydrostatic_bulk_modulus_GPa": 18.5}, "structure": {"cell": {"a": 9.951}, "sites": [["Rb", "8c", 0.25, 0.25, 0.25], ["Nb", "4a", 0, 0, 0], ["Cl", "24e", 0.2431, 0, 0]], "relaxed_in": "r²SCAN+rVV10", "starting_structure": "a calculated one from the Materials Project"}, "ground_state": {"method": "r²SCAN+rVV10", "program": "dft", "energy_above_hull_meV_per_atom": 0, "band_gap_eV": 0.31, "magnetic_order": "ferromagnetic"}, "notes_on_the_results": {"notes": ["With 1% less and more volume (steps of 0.01 in ln V), and the shape and atoms relaxed, in the same magnetic order, the pressure changes by +0.19 and −0.18 GPa, which is a bulk modulus of 18.5 GPa.", "The r²SCAN+rVV10 gap changes by −11 meV when squeezed and by +10 meV when stretched, so dE/d ln V is 1.03 eV and dE/dP is −56.0 meV per GPa.", "The least direct gap changes by −3 meV when squeezed and by +3 meV when stretched, so its dE/d ln V is 0.32 eV and its dE/dP is −17.1 meV per GPa.", "The integral of the spin density's size, which is 0.13 μB per atom, changes by −0.04% when squeezed and by +0.04% when stretched, so d ln m/d ln V is 0.04. The net moment doesn't change.", "In this method a strain lowers the structure's energy, so it is mechanically unstable, and these results are for it with its symmetry kept.", "A slope of under 1 eV in the volume is within the method's error, so even its sign is unsure.", "The remaining notes are on the crystal's structure and ground state.", "A distortion to a lower symmetry strains the crystal by up to 1.0% and shifts atoms by up to 0.01 Å, which is averaged out in the structure that is given."]}, "run_times": {"this_property": ["r²SCAN+rVV10 relaxation in a fixed cell, 5 runs (9 atoms, 196 k-points, spin-polarised): from 9 s (1 step) to 15 s (4 steps) on 16 vCPUs (AMD EPYC), summing to 56 s.", "r²SCAN+rVV10 single point with band energies, 3 runs (9 atoms, 196 k-points, spin-polarised): from 8 s (bands at 16 k-points) to 10 s (bands at 27 k-points) on 16 vCPUs (AMD EPYC), summing to 27 s.", "Together these used 22 vCPU-minutes."]}}